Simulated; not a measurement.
{"material": "amorphous Zr₀.₉Ti₀.₁O₁.₂₂N₀.₅₂ on GaN", "family": "amorphous insulators on GaN and silicon carbide", "design": {"channel": "GaN", "host": "Zr", "guest": "Ti", "share": 0.1, "nitrogen": 0.3}, "what": "one periodic stack of amorphous Zr₀.₉Ti₀.₁O₁.₂₂N₀.₅₂ and GaN(0001), with two interfaces", "formula": "Ga120Ti4Zr36H18N144O53", "method": "Quenched from the melt with the learned potential PET-MAD, and partly relaxed in r²SCAN with the channel's inner planes held. The barriers use this stack's line-up, HSE06 edges for the channel, and dielectric-dependent PBE0 edges for the vibrating glass. The channel is two mirrored halves, whose backs are capped with hydrogen and face each other across a gap.", "check_against_measurements": {"summary": "Barriers for holes were compared with 18 photoemission values from three groups, mostly of simple oxides on GaN. A change of insulator within one group's values was 0.63 eV off, against 1.03 eV for predicting no change, but among the metal oxides alone it was hardly better than predicting no change. Barriers for electrons failed the same check (1.6 eV off, no better than no change), and oxynitrides, the interface's own dipole and the other properties are unchecked.", "properties": {"barrier for holes": {"bar": "missed, with an error in a change of 0.63 eV, where 0.5 was allowed and predicting no change gives 1.03", "least_change_taken_as_resolved": "0.65 eV"}}, "failed": {"barrier for electrons": "an error in a change of 1.63 eV, against a bar of 0.50 and 1.60 for predicting no change"}}, "known_limit": "Against 12 measured cases on GaN and SiC, ten of this method's conduction edges were within about 0.8 eV, as often high as low. MgO's was about 3 eV too low, and that of an oxide of Al and Ti 1.5 eV too high. So a change in the barrier for electrons between insulators was no better than predicting none.", "caveats": ["By our own rule, a cell is partly crystallised if its cations' strongest Bragg peak is over half a perfect crystal's. Glassy ones have 0.15 to 0.4 of it, and some lie between.", "The hybrid's gaps of these glasses can miss those of real films by about 2 eV either way. Silica's is 9.9 eV against a measured 8.9 (Afanas'ev and Stesmans, 2000), and MgO's barriers on GaN are 2.3 eV for holes and 0.1 for electrons, against a measured 1.2 and 2.8 (Supardan and colleagues, 2019)."], "against_photoemission": "This very pair wasn't compared. In the check's ZrO₂ on GaN, the insulator's conduction edge over the channel's valence edge is 0.32 eV below one group's measured value, and the barrier for holes is 0.75 eV above one group's measured value. Nitrogen moves the valence edge, and this design may miss by another amount.", "quench_ps": 13.8, "partly_crystallised": false, "strongest_bragg_peak_of_the_cations": 0.217, "barriers_ev": {"electrons": 0.768, "holes": -0.092}, "r2scan_gap_at_one_k_point_ev": 2.136, "largest_force_left_ev_angstrom": 0.085, "structure_from_learned_potential": {"lattice_angstrom": [[9.567, 5.524, 0.0], [-9.567, 5.524, 0.0], [0.0, 0.0, 44.626]], "sites_fractional": [["Ga", 0.9974, 0.4982, 0.6266], ["Ga", 0.1652, 0.8297, 0.6274], ["Ga", 1.0, 0.9982, 0.6278], ["Ga", 0.1668, 0.3338, 0.6285], ["Ga", 0.3341, 0.6651, 0.6285], ["Ga", 0.3371, 0.1723, 0.6323], ["Ga", 0.5008, 0.5046, 0.63], ["Ga", 0.6669, 0.8401, 0.6277], ["Ga", 0.4952, 0.9978, 0.6271], ["Ga", 0.664, 0.3304, 0.6285], ["Ga", 0.831, 0.6667, 0.6271], ["Ga", 0.8323, 0.1653, 0.6268], ["N", 0.1664, 0.6641, 0.6141], ["N", 0.3296, 0.0025, 0.6151], ["N", 0.1689, 0.1664, 0.6156], ["N", 0.3315, 0.4993, 0.6141], ["N", 0.4965, 0.8319, 0.6137], ["N", 0.4994, 0.336, 0.6151], ["N", 0.6667, 0.6713, 0.6145], ["N", 0.8354, 0.0002, 0.6133], ["N", 0.6642, 0.164, 0.6138], ["N", 0.8312, 0.4991, 0.6139], ["N", 0.0002, 0.8321, 0.6142], ["N", 0.9998, 0.3332, 0.6142], ["Ga", 0.1672, 0.6664, 0.5702], ["Ga", 0.3328, 0.0013, 0.5708], ["Ga", 0.168, 0.1668, 0.5711], ["Ga", 0.3333, 0.4999, 0.5705], ["Ga", 0.4994, 0.833, 0.5701], ["Ga", 0.4993, 0.3335, 0.5712], ["Ga", 0.666, 0.6669, 0.5706], ["Ga", 0.8335, 0.9996, 0.5699], ["Ga", 0.6664, 0.1666, 0.5702], ["Ga", 0.8327, 0.4996, 0.5701], ["Ga", 0.0001, 0.8333, 0.5702], ["Ga", 0.0006, 0.3332, 0.5701], ["N", 0.0, 0.5, 0.5562], ["N", 0.1667, 0.8333, 0.5562], ["N", 0.0, 0.0, 0.5562], ["N", 0.1667, 0.3333, 0.5562], ["N", 0.3333, 0.6667, 0.5562], ["N", 0.3333, 0.1667, 0.5562], ["N", 0.5, 0.5, 0.5562], ["N", 0.6667, 0.8333, 0.5562], ["N", 0.5, 0.0, 0.5562], ["N", 0.6667, 0.3333, 0.5562], ["N", 0.8333, 0.6667, 0.5562], ["N", 0.8333, 0.1667, 0.5562], ["Ga", 0.0, 0.5, 0.5123], ["Ga", 0.1667, 0.8333, 0.5123], ["Ga", 0.0, 0.0, 0.5123], ["Ga", 0.1667, 0.3333, 0.5123], ["Ga", 0.3333, 0.6667, 0.5123], ["Ga", 0.3333, 0.1667, 0.5123], ["Ga", 0.5, 0.5, 0.5123], ["Ga", 0.6667, 0.8333, 0.5123], ["Ga", 0.5, 0.0, 0.5123], ["Ga", 0.6667, 0.3333, 0.5123], ["Ga", 0.8333, 0.6667, 0.5123], ["Ga", 0.8333, 0.1667, 0.5123], ["N", 0.1667, 0.6667, 0.498], ["N", 0.3333, 1.0, 0.498], ["N", 0.1667, 0.1667, 0.498], ["N", 0.3333, 0.5, 0.498], ["N", 0.5, 0.8333, 0.498], ["N", 0.5, 0.3333, 0.498], ["N", 0.6667, 0.6667, 0.498], ["N", 0.8333, 1.0, 0.498], ["N", 0.6667, 0.1667, 0.498], ["N", 0.8333, 0.5, 0.498], ["N", 0.0, 0.8333, 0.498], ["N", 1.0, 0.3333, 0.498], ["Ga", 0.1667, 0.6667, 0.4541], ["Ga", 0.3333, 1.0, 0.4541], ["Ga", 0.1667, 0.1667, 0.4541], ["Ga", 0.3333, 0.5, 0.4541], ["Ga", 0.5, 0.8333, 0.4541], ["Ga", 0.5, 0.3333, 0.4541], ["Ga", 0.6667, 0.6667, 0.4541], ["Ga", 0.8333, 1.0, 0.4541], ["Ga", 0.6667, 0.1667, 0.4541], ["Ga", 0.8333, 0.5, 0.4541], ["Ga", 0.0, 0.8333, 0.4541], ["Ga", 1.0, 0.3333, 0.4541], ["N", 0.0, 0.5, 0.4398], ["N", 0.1667, 0.8333, 0.4398], ["N", 0.0, 0.0, 0.4398], ["N", 0.1667, 0.3333, 0.4398], ["N", 0.3333, 0.6667, 0.4398], ["N", 0.3333, 0.1667, 0.4398], ["N", 0.5, 0.5, 0.4398], ["N", 0.6667, 0.8333, 0.4398], ["N", 0.5, 0.0, 0.4398], ["N", 0.6667, 0.3333, 0.4398], ["N", 0.8333, 0.6667, 0.4398], ["N", 0.8333, 0.1667, 0.4398], ["Ga", 0.0, 0.5, 0.3959], ["Ga", 0.1667, 0.8333, 0.3959], ["Ga", 0.0, 0.0, 0.3959], ["Ga", 0.1667, 0.3333, 0.3959], ["Ga", 0.3333, 0.6667, 0.3959], ["Ga", 0.3333, 0.1667, 0.3959], ["Ga", 0.5, 0.5, 0.3959], ["Ga", 0.6667, 0.8333, 0.3959], ["Ga", 0.5, 0.0, 0.3959], ["Ga", 0.6667, 0.3333, 0.3959], ["Ga", 0.8333, 0.6667, 0.3959], ["Ga", 0.8333, 0.1667, 0.3959], ["N", 0.1667, 0.6667, 0.3816], ["N", 0.3333, 1.0, 0.3816], ["N", 0.1667, 0.1667, 0.3816], ["N", 0.3333, 0.5, 0.3816], ["N", 0.5, 0.8333, 0.3816], ["N", 0.5, 0.3333, 0.3816], ["N", 0.6667, 0.6667, 0.3816], ["N", 0.8333, 1.0, 0.3816], ["N", 0.6667, 0.1667, 0.3816], ["N", 0.8333, 0.5, 0.3816], ["N", 0.0, 0.8333, 0.3816], ["N", 1.0, 0.3333, 0.3816], ["H", 0.3333, 1.0, 0.3587], ["H", 0.1667, 0.1667, 0.3587], ["H", 0.3333, 0.5, 0.3587], ["H", 0.5, 0.8333, 0.3587], ["H", 0.6667, 0.6667, 0.3587], ["H", 0.6667, 0.1667, 0.3587], ["H", 0.8333, 0.5, 0.3587], ["H", 0.0, 0.8333, 0.3587], ["H", 1.0, 0.3333, 0.3587], ["Ga", 0.0095, 0.5085, 0.0039], ["Ga", 0.1749, 0.8359, 0.9975], ["Ga", 0.0021, 0.0006, 0.9983], ["Ga", 0.1671, 0.3348, 1.0], ["Ga", 0.3399, 0.6657, 0.0003], ["Ga", 0.334, 0.166, 0.0001], ["Ga", 0.4982, 0.4997, 0.0003], ["Ga", 0.6693, 0.8405, 0.999], ["Ga", 0.5003, 0.004, 0.0004], ["Ga", 0.6749, 0.3359, 0.0011], ["Ga", 0.8346, 0.6729, 0.9997], ["Ga", 0.8381, 0.172, 0.0005], ["N", 0.1775, 0.6737, 0.0153], ["N", 0.3354, 0.0023, 0.0148], ["N", 0.167, 0.1666, 0.014], ["N", 0.3339, 0.4982, 0.015], ["N", 0.5024, 0.837, 0.0136], ["N", 0.5041, 0.3344, 0.0132], ["N", 0.6651, 0.6703, 0.0137], ["N", 0.8379, 0.0039, 0.0137], ["N", 0.6696, 0.1682, 0.0148], ["N", 0.8384, 0.5075, 0.0146], ["N", 0.0054, 0.8355, 0.0126], ["N", 0.0024, 0.3362, 0.0151], ["Ga", 0.1692, 0.669, 0.0586], ["Ga", 0.3332, 0.9999, 0.0581], ["Ga", 0.1663, 0.1663, 0.0578], ["Ga", 0.3332, 0.4997, 0.0585], ["Ga", 0.5004, 0.8338, 0.0579], ["Ga", 0.5002, 0.3331, 0.0579], ["Ga", 0.6664, 0.6674, 0.0579], ["Ga", 0.8344, 0.0004, 0.0578], ["Ga", 0.6669, 0.1665, 0.0585], ["Ga", 0.8338, 0.5014, 0.0586], ["Ga", 0.0015, 0.834, 0.0573], ["Ga", 0.0004, 0.3331, 0.0587], ["N", 0.0, 0.5, 0.0725], ["N", 0.1667, 0.8333, 0.0725], ["N", 0.0, 0.0, 0.0725], ["N", 0.1667, 0.3333, 0.0725], ["N", 0.3333, 0.6667, 0.0725], ["N", 0.3333, 0.1667, 0.0725], ["N", 0.5, 0.5, 0.0725], ["N", 0.6667, 0.8333, 0.0725], ["N", 0.5, 0.0, 0.0725], ["N", 0.6667, 0.3333, 0.0725], ["N", 0.8333, 0.6667, 0.0725], ["N", 0.8333, 0.1667, 0.0725], ["Ga", 0.0, 0.5, 0.1164], ["Ga", 0.1667, 0.8333, 0.1164], ["Ga", 0.0, 0.0, 0.1164], ["Ga", 0.1667, 0.3333, 0.1164], ["Ga", 0.3333, 0.6667, 0.1164], ["Ga", 0.3333, 0.1667, 0.1164], ["Ga", 0.5, 0.5, 0.1164], ["Ga", 0.6667, 0.8333, 0.1164], ["Ga", 0.5, 0.0, 0.1164], ["Ga", 0.6667, 0.3333, 0.1164], ["Ga", 0.8333, 0.6667, 0.1164], ["Ga", 0.8333, 0.1667, 0.1164], ["N", 0.1667, 0.6667, 0.1307], ["N", 0.3333, 1.0, 0.1307], ["N", 0.1667, 0.1667, 0.1307], ["N", 0.3333, 0.5, 0.1307], ["N", 0.5, 0.8333, 0.1307], ["N", 0.5, 0.3333, 0.1307], ["N", 0.6667, 0.6667, 0.1307], ["N", 0.8333, 1.0, 0.1307], ["N", 0.6667, 0.1667, 0.1307], ["N", 0.8333, 0.5, 0.1307], ["N", 0.0, 0.8333, 0.1307], ["N", 1.0, 0.3333, 0.1307], ["Ga", 0.1667, 0.6667, 0.1746], ["Ga", 0.3333, 1.0, 0.1746], ["Ga", 0.1667, 0.1667, 0.1746], ["Ga", 0.3333, 0.5, 0.1746], ["Ga", 0.5, 0.8333, 0.1746], ["Ga", 0.5, 0.3333, 0.1746], ["Ga", 0.6667, 0.6667, 0.1746], ["Ga", 0.8333, 1.0, 0.1746], ["Ga", 0.6667, 0.1667, 0.1746], ["Ga", 0.8333, 0.5, 0.1746], ["Ga", 0.0, 0.8333, 0.1746], ["Ga", 1.0, 0.3333, 0.1746], ["N", 0.0, 0.5, 0.1889], ["N", 0.1667, 0.8333, 0.1889], ["N", 0.0, 0.0, 0.1889], ["N", 0.1667, 0.3333, 0.1889], ["N", 0.3333, 0.6667, 0.1889], ["N", 0.3333, 0.1667, 0.1889], ["N", 0.5, 0.5, 0.1889], ["N", 0.6667, 0.8333, 0.1889], ["N", 0.5, 0.0, 0.1889], ["N", 0.6667, 0.3333, 0.1889], ["N", 0.8333, 0.6667, 0.1889], ["N", 0.8333, 0.1667, 0.1889], ["Ga", 0.0, 0.5, 0.2328], ["Ga", 0.1667, 0.8333, 0.2328], ["Ga", 0.0, 0.0, 0.2328], ["Ga", 0.1667, 0.3333, 0.2328], ["Ga", 0.3333, 0.6667, 0.2328], ["Ga", 0.3333, 0.1667, 0.2328], ["Ga", 0.5, 0.5, 0.2328], ["Ga", 0.6667, 0.8333, 0.2328], ["Ga", 0.5, 0.0, 0.2328], ["Ga", 0.6667, 0.3333, 0.2328], ["Ga", 0.8333, 0.6667, 0.2328], ["Ga", 0.8333, 0.1667, 0.2328], ["N", 0.1667, 0.6667, 0.2471], ["N", 0.3333, 1.0, 0.2471], ["N", 0.1667, 0.1667, 0.2471], ["N", 0.3333, 0.5, 0.2471], ["N", 0.5, 0.8333, 0.2471], ["N", 0.5, 0.3333, 0.2471], ["N", 0.6667, 0.6667, 0.2471], ["N", 0.8333, 1.0, 0.2471], ["N", 0.6667, 0.1667, 0.2471], ["N", 0.8333, 0.5, 0.2471], ["N", 0.0, 0.8333, 0.2471], ["N", 1.0, 0.3333, 0.2471], ["H", 0.3333, 1.0, 0.27], ["H", 0.1667, 0.1667, 0.27], ["H", 0.3333, 0.5, 0.27], ["H", 0.5, 0.8333, 0.27], ["H", 0.6667, 0.6667, 0.27], ["H", 0.6667, 0.1667, 0.27], ["H", 0.8333, 0.5, 0.27], ["H", 0.0, 0.8333, 0.27], ["H", 1.0, 0.3333, 0.27], ["O", 0.7867, 0.2276, 0.9039], ["O", 0.7579, 0.9642, 0.9029], ["O", 0.9112, 0.9828, 0.7236], ["Zr", 0.8793, 0.1247, 0.8698], ["Ti", 0.1612, 0.7486, 0.817], ["Zr", 0.1991, 0.4987, 0.8694], ["N", 0.5124, 0.3802, 0.7269], ["N", 0.9413, 0.0207, 0.8414], ["Zr", 0.5998, 0.3014, 0.7654], ["O", 0.2388, 0.1421, 0.8397], ["N", 0.0013, 0.7134, 0.7932], ["N", 0.6255, 0.6495, 0.9104], ["Zr", 0.994, 0.1528, 0.6946], ["Zr", 0.3883, 0.2976, 0.8713], ["N", 0.8122, 0.4852, 0.8557], ["N", 0.5878, 0.8984, 0.728], ["O", 0.4789, 0.9942, 0.6688], ["Zr", 0.034, 0.1882, 0.807], ["O", 0.032, 0.1286, 0.8983], ["N", 0.4837, 0.4887, 0.8487], ["O", 0.0462, 0.5257, 0.9629], ["O", 0.7329, 0.7388, 0.839], ["O", 0.1709, 0.8119, 0.6696], ["N", 0.7702, 0.2057, 0.8421], ["Zr", 0.3699, 0.0901, 0.8138], ["O", 0.2862, 0.8092, 0.7226], ["O", 0.1636, 0.3234, 0.959], ["Ti", 0.4372, 0.5739, 0.9252], ["Zr", 0.8318, 0.4978, 0.6924], ["Zr", 0.3053, 0.9806, 0.6952], ["O", 0.166, 0.2234, 0.7225], ["O", 0.6557, 0.4886, 0.781], ["N", 0.2669, 0.9618, 0.776], ["Zr", 0.5499, 0.7165, 0.8217], ["N", 0.2104, 0.836, 0.956], ["O", 0.6842, 0.8826, 0.9576], ["Zr", 0.6766, 0.2857, 0.8736], ["Zr", 0.9154, 0.8359, 0.8106], ["Zr", 0.171, 0.6391, 0.6955], ["N", 0.4877, 0.5297, 0.6711], ["O", 0.7149, 0.3648, 0.9597], ["O", 0.3122, 0.1442, 0.9586], ["Zr", 0.7631, 0.9381, 0.7559], ["Zr", 0.1201, 0.7803, 0.7558], ["Ti", 0.5337, 0.2626, 0.6994], ["N", 0.5518, 0.1064, 0.7902], ["N", 0.0534, 0.3199, 0.8483], ["N", 0.1009, 0.599, 0.8444], ["O", 0.3584, 0.6445, 0.9584], ["O", 0.3131, 0.4141, 0.9023], ["N", 0.3582, 0.184, 0.6772], ["O", 0.3744, 0.6859, 0.9029], ["O", 0.9876, 0.9863, 0.67], ["Zr", 0.3445, 0.3772, 0.6983], ["Zr", 0.6513, 0.0509, 0.696], ["O", 0.5106, 0.0283, 0.9586], ["O", 0.4452, 0.591, 0.7853], ["Zr", 0.816, 0.8369, 0.9281], ["N", 0.2534, 0.7102, 0.7801], ["N", 0.8387, 0.1256, 0.7836], ["O", 0.9413, 0.8134, 0.8971], ["O", 0.2296, 0.8131, 0.8972], ["Zr", 0.6672, 0.5742, 0.8681], ["Zr", 0.161, 0.1747, 0.9348], ["O", 0.7983, 0.3595, 0.7869], ["Zr", 0.5831, 0.5753, 0.755], ["Zr", 0.0008, 0.6489, 0.8804], ["Zr", 0.9042, 0.3241, 0.7551], ["Zr", 0.9183, 0.8211, 0.7027], ["O", 0.577, 0.8814, 0.7882], ["O", 0.0517, 0.4089, 0.7896], ["O", 0.6529, 0.8736, 0.6687], ["O", 0.8459, 0.1727, 0.7227], ["Zr", 0.2017, 0.1223, 0.7587], ["Zr", 0.4443, 0.9234, 0.761], ["O", 0.0547, 0.825, 0.8457], ["O", 0.1979, 0.3007, 0.7785], ["O", 0.5996, 0.9169, 0.8443], ["O", 0.9948, 0.9993, 0.9554], ["Zr", 0.4182, 0.85, 0.8702], ["N", 0.5725, 0.3751, 0.8973], ["N", 0.7106, 0.7137, 0.7209], ["O", 0.3865, 0.5512, 0.7276], ["O", 0.8381, 0.6663, 0.6692], ["O", 0.3732, 0.6663, 0.8454], ["O", 0.7693, 0.3751, 0.7304], ["O", 0.4911, 0.4876, 0.9578], ["O", 0.1386, 0.9512, 0.7231], ["Zr", 0.6743, 0.0423, 0.9334], ["O", 0.501, 0.2085, 0.8489], ["O", 0.0984, 0.4899, 0.7315], ["N", 0.073, 0.5144, 0.9031], ["O", 0.8023, 0.6846, 0.9585], ["O", 0.8367, 0.1528, 0.668], ["Zr", 0.2464, 0.5218, 0.7678], ["O", 0.9969, 0.507, 0.67], ["Zr", 0.5448, 0.7089, 0.696], ["Zr", 0.902, 0.3944, 0.9342], ["Zr", 0.6603, 0.4906, 0.9363], ["O", 0.852, 0.5338, 0.9153], ["O", 0.3975, 0.234, 0.7814], ["Zr", 0.337, 0.0033, 0.9295], ["O", 0.3297, 0.6654, 0.6714], ["O", 0.5111, 0.0131, 0.9012], ["O", 0.7351, 0.7736, 0.7822], ["O", 0.16, 0.3185, 0.6704], ["O", 0.8336, 0.1959, 0.9587], ["O", 0.3281, 0.903, 0.8368], ["N", 0.0252, 0.0104, 0.7831], ["Ti", 0.6759, 0.0654, 0.8107], ["Zr", 0.2138, 0.6731, 0.9345], ["N", 0.5008, 0.103, 0.7233], ["Zr", 0.0878, 0.0002, 0.8713], ["Zr", 0.9211, 0.4109, 0.8263], ["N", 0.2599, 0.1064, 0.9009], ["O", 0.9827, 0.6764, 0.718], ["N", 0.6784, 0.3301, 0.6706]]}, "structure_after_r2scan": {"lattice_angstrom": [[9.567, 5.524, 0.0], [-9.567, 5.524, 0.0], [0.0, 0.0, 44.626]], "sites_fractional": [["Ga", 0.9957, 0.4963, 0.6273], ["Ga", 0.164, 0.8274, 0.6278], ["Ga", 0.9983, 0.9956, 0.628], ["Ga", 0.1648, 0.3307, 0.6288], ["Ga", 0.3317, 0.6622, 0.6289], ["Ga", 0.3354, 0.1692, 0.6327], ["Ga", 0.4982, 0.5019, 0.6304], ["Ga", 0.6651, 0.8372, 0.6281], ["Ga", 0.4941, 0.9951, 0.6277], ["Ga", 0.6627, 0.3286, 0.629], ["Ga", 0.8296, 0.664, 0.6274], ["Ga", 0.8305, 0.1628, 0.6276], ["N", 0.1647, 0.6618, 0.6142], ["N", 0.3287, 0.0, 0.6151], ["N", 0.1671, 0.1638, 0.6155], ["N", 0.3291, 0.4967, 0.6141], ["N", 0.4949, 0.8294, 0.6138], ["N", 0.4979, 0.3337, 0.6152], ["N", 0.6653, 0.669, 0.6146], ["N", 0.8338, 0.9982, 0.6134], ["N", 0.663, 0.1618, 0.6141], ["N", 0.8302, 0.4971, 0.6139], ["N", 0.9988, 0.8297, 0.6142], ["N", 0.9978, 0.331, 0.6145], ["Ga", 0.167, 0.6661, 0.5704], ["Ga", 0.3328, 0.0012, 0.5711], ["Ga", 0.1678, 0.1665, 0.5713], ["Ga", 0.333, 0.4997, 0.5707], ["Ga", 0.4992, 0.8327, 0.5704], ["Ga", 0.4992, 0.3333, 0.5714], ["Ga", 0.6659, 0.6668, 0.5708], ["Ga", 0.8334, 0.9996, 0.5702], ["Ga", 0.6662, 0.1663, 0.5705], ["Ga", 0.8326, 0.4994, 0.5703], ["Ga", 0.9999, 0.833, 0.5704], ["Ga", 0.0002, 0.3331, 0.5706], ["N", 0.0, 0.5, 0.5562], ["N", 0.1667, 0.8333, 0.5562], ["N", 0.0, 0.0, 0.5562], ["N", 0.1667, 0.3333, 0.5562], ["N", 0.3333, 0.6667, 0.5562], ["N", 0.3333, 0.1667, 0.5562], ["N", 0.5, 0.5, 0.5562], ["N", 0.6667, 0.8333, 0.5562], ["N", 0.5, 0.0, 0.5562], ["N", 0.6667, 0.3333, 0.5562], ["N", 0.8333, 0.6667, 0.5562], ["N", 0.8333, 0.1667, 0.5562], ["Ga", 0.0, 0.5, 0.5123], ["Ga", 0.1667, 0.8333, 0.5123], ["Ga", 0.0, 0.0, 0.5123], ["Ga", 0.1667, 0.3333, 0.5123], ["Ga", 0.3333, 0.6667, 0.5123], ["Ga", 0.3333, 0.1667, 0.5123], ["Ga", 0.5, 0.5, 0.5123], ["Ga", 0.6667, 0.8333, 0.5123], ["Ga", 0.5, 0.0, 0.5123], ["Ga", 0.6667, 0.3333, 0.5123], ["Ga", 0.8333, 0.6667, 0.5123], ["Ga", 0.8333, 0.1667, 0.5123], ["N", 0.1667, 0.6667, 0.498], ["N", 0.3333, 1.0, 0.498], ["N", 0.1667, 0.1667, 0.498], ["N", 0.3333, 0.5, 0.498], ["N", 0.5, 0.8333, 0.498], ["N", 0.5, 0.3333, 0.498], ["N", 0.6667, 0.6667, 0.498], ["N", 0.8333, 1.0, 0.498], ["N", 0.6667, 0.1667, 0.498], ["N", 0.8333, 0.5, 0.498], ["N", 0.0, 0.8333, 0.498], ["N", 1.0, 0.3333, 0.498], ["Ga", 0.1667, 0.6667, 0.4541], ["Ga", 0.3333, 1.0, 0.4541], ["Ga", 0.1667, 0.1667, 0.4541], ["Ga", 0.3333, 0.5, 0.4541], ["Ga", 0.5, 0.8333, 0.4541], ["Ga", 0.5, 0.3333, 0.4541], ["Ga", 0.6667, 0.6667, 0.4541], ["Ga", 0.8333, 1.0, 0.4541], ["Ga", 0.6667, 0.1667, 0.4541], ["Ga", 0.8333, 0.5, 0.4541], ["Ga", 0.0, 0.8333, 0.4541], ["Ga", 1.0, 0.3333, 0.4541], ["N", 0.0, 0.5, 0.4398], ["N", 0.1667, 0.8333, 0.4398], ["N", 0.0, 0.0, 0.4398], ["N", 0.1667, 0.3333, 0.4398], ["N", 0.3333, 0.6667, 0.4398], ["N", 0.3333, 0.1667, 0.4398], ["N", 0.5, 0.5, 0.4398], ["N", 0.6667, 0.8333, 0.4398], ["N", 0.5, 0.0, 0.4398], ["N", 0.6667, 0.3333, 0.4398], ["N", 0.8333, 0.6667, 0.4398], ["N", 0.8333, 0.1667, 0.4398], ["Ga", 0.0, 0.5, 0.3959], ["Ga", 0.1667, 0.8333, 0.3959], ["Ga", 0.0, 0.0, 0.3959], ["Ga", 0.1667, 0.3333, 0.3959], ["Ga", 0.3333, 0.6667, 0.3959], ["Ga", 0.3333, 0.1667, 0.3959], ["Ga", 0.5, 0.5, 0.3959], ["Ga", 0.6667, 0.8333, 0.3959], ["Ga", 0.5, 0.0, 0.3959], ["Ga", 0.6667, 0.3333, 0.3959], ["Ga", 0.8333, 0.6667, 0.3959], ["Ga", 0.8333, 0.1667, 0.3959], ["N", 0.1667, 0.6667, 0.3816], ["N", 0.3333, 1.0, 0.3816], ["N", 0.1667, 0.1667, 0.3816], ["N", 0.3333, 0.5, 0.3816], ["N", 0.5, 0.8333, 0.3816], ["N", 0.5, 0.3333, 0.3816], ["N", 0.6667, 0.6667, 0.3816], ["N", 0.8333, 1.0, 0.3816], ["N", 0.6667, 0.1667, 0.3816], ["N", 0.8333, 0.5, 0.3816], ["N", 0.0, 0.8333, 0.3816], ["N", 1.0, 0.3333, 0.3816], ["H", 0.3333, 1.0, 0.3587], ["H", 0.1667, 0.1667, 0.3587], ["H", 0.3333, 0.5, 0.3587], ["H", 0.5, 0.8333, 0.3587], ["H", 0.6667, 0.6667, 0.3587], ["H", 0.6667, 0.1667, 0.3587], ["H", 0.8333, 0.5, 0.3587], ["H", 0.0, 0.8333, 0.3587], ["H", 1.0, 0.3333, 0.3587], ["Ga", 0.0083, 0.5078, 0.0037], ["Ga", 0.1744, 0.8355, 0.9973], ["Ga", 0.0021, 0.0012, 0.9979], ["Ga", 0.1664, 0.3344, 0.0001], ["Ga", 0.3396, 0.6655, 0.0001], ["Ga", 0.333, 0.1656, 0.9998], ["Ga", 0.4977, 0.4996, 0.0005], ["Ga", 0.6689, 0.8403, 0.9993], ["Ga", 0.4999, 0.0041, 0.0004], ["Ga", 0.6737, 0.3352, 0.0013], ["Ga", 0.8337, 0.6724, 0.9996], ["Ga", 0.8376, 0.1718, 0.0004], ["N", 0.1769, 0.6727, 0.0152], ["N", 0.3348, 0.0024, 0.0148], ["N", 0.1667, 0.1664, 0.0141], ["N", 0.3336, 0.4983, 0.0151], ["N", 0.5019, 0.8369, 0.0138], ["N", 0.5031, 0.3339, 0.0134], ["N", 0.6646, 0.6701, 0.0139], ["N", 0.8381, 0.0042, 0.0138], ["N", 0.6694, 0.168, 0.015], ["N", 0.8379, 0.5074, 0.0147], ["N", 0.0047, 0.8356, 0.0126], ["N", 0.0018, 0.3362, 0.0153], ["Ga", 0.1691, 0.6689, 0.0584], ["Ga", 0.3331, 1.0, 0.058], ["Ga", 0.1663, 0.1661, 0.0577], ["Ga", 0.333, 0.4997, 0.0584], ["Ga", 0.5002, 0.8338, 0.0578], ["Ga", 0.4998, 0.3329, 0.0578], ["Ga", 0.6663, 0.6674, 0.0578], ["Ga", 0.8345, 0.0006, 0.0577], ["Ga", 0.6669, 0.1665, 0.0584], ["Ga", 0.8338, 0.5016, 0.0584], ["Ga", 0.0014, 0.8341, 0.0571], ["Ga", 0.0003, 0.3331, 0.0586], ["N", 0.0, 0.5, 0.0725], ["N", 0.1667, 0.8333, 0.0725], ["N", 0.0, 0.0, 0.0725], ["N", 0.1667, 0.3333, 0.0725], ["N", 0.3333, 0.6667, 0.0725], ["N", 0.3333, 0.1667, 0.0725], ["N", 0.5, 0.5, 0.0725], ["N", 0.6667, 0.8333, 0.0725], ["N", 0.5, 0.0, 0.0725], ["N", 0.6667, 0.3333, 0.0725], ["N", 0.8333, 0.6667, 0.0725], ["N", 0.8333, 0.1667, 0.0725], ["Ga", 0.0, 0.5, 0.1164], ["Ga", 0.1667, 0.8333, 0.1164], ["Ga", 0.0, 0.0, 0.1164], ["Ga", 0.1667, 0.3333, 0.1164], ["Ga", 0.3333, 0.6667, 0.1164], ["Ga", 0.3333, 0.1667, 0.1164], ["Ga", 0.5, 0.5, 0.1164], ["Ga", 0.6667, 0.8333, 0.1164], ["Ga", 0.5, 0.0, 0.1164], ["Ga", 0.6667, 0.3333, 0.1164], ["Ga", 0.8333, 0.6667, 0.1164], ["Ga", 0.8333, 0.1667, 0.1164], ["N", 0.1667, 0.6667, 0.1307], ["N", 0.3333, 1.0, 0.1307], ["N", 0.1667, 0.1667, 0.1307], ["N", 0.3333, 0.5, 0.1307], ["N", 0.5, 0.8333, 0.1307], ["N", 0.5, 0.3333, 0.1307], ["N", 0.6667, 0.6667, 0.1307], ["N", 0.8333, 1.0, 0.1307], ["N", 0.6667, 0.1667, 0.1307], ["N", 0.8333, 0.5, 0.1307], ["N", 0.0, 0.8333, 0.1307], ["N", 1.0, 0.3333, 0.1307], ["Ga", 0.1667, 0.6667, 0.1746], ["Ga", 0.3333, 1.0, 0.1746], ["Ga", 0.1667, 0.1667, 0.1746], ["Ga", 0.3333, 0.5, 0.1746], ["Ga", 0.5, 0.8333, 0.1746], ["Ga", 0.5, 0.3333, 0.1746], ["Ga", 0.6667, 0.6667, 0.1746], ["Ga", 0.8333, 1.0, 0.1746], ["Ga", 0.6667, 0.1667, 0.1746], ["Ga", 0.8333, 0.5, 0.1746], ["Ga", 0.0, 0.8333, 0.1746], ["Ga", 1.0, 0.3333, 0.1746], ["N", 0.0, 0.5, 0.1889], ["N", 0.1667, 0.8333, 0.1889], ["N", 0.0, 0.0, 0.1889], ["N", 0.1667, 0.3333, 0.1889], ["N", 0.3333, 0.6667, 0.1889], ["N", 0.3333, 0.1667, 0.1889], ["N", 0.5, 0.5, 0.1889], ["N", 0.6667, 0.8333, 0.1889], ["N", 0.5, 0.0, 0.1889], ["N", 0.6667, 0.3333, 0.1889], ["N", 0.8333, 0.6667, 0.1889], ["N", 0.8333, 0.1667, 0.1889], ["Ga", 0.0, 0.5, 0.2328], ["Ga", 0.1667, 0.8333, 0.2328], ["Ga", 0.0, 0.0, 0.2328], ["Ga", 0.1667, 0.3333, 0.2328], ["Ga", 0.3333, 0.6667, 0.2328], ["Ga", 0.3333, 0.1667, 0.2328], ["Ga", 0.5, 0.5, 0.2328], ["Ga", 0.6667, 0.8333, 0.2328], ["Ga", 0.5, 0.0, 0.2328], ["Ga", 0.6667, 0.3333, 0.2328], ["Ga", 0.8333, 0.6667, 0.2328], ["Ga", 0.8333, 0.1667, 0.2328], ["N", 0.1667, 0.6667, 0.2471], ["N", 0.3333, 1.0, 0.2471], ["N", 0.1667, 0.1667, 0.2471], ["N", 0.3333, 0.5, 0.2471], ["N", 0.5, 0.8333, 0.2471], ["N", 0.5, 0.3333, 0.2471], ["N", 0.6667, 0.6667, 0.2471], ["N", 0.8333, 1.0, 0.2471], ["N", 0.6667, 0.1667, 0.2471], ["N", 0.8333, 0.5, 0.2471], ["N", 0.0, 0.8333, 0.2471], ["N", 1.0, 0.3333, 0.2471], ["H", 0.3333, 1.0, 0.27], ["H", 0.1667, 0.1667, 0.27], ["H", 0.3333, 0.5, 0.27], ["H", 0.5, 0.8333, 0.27], ["H", 0.6667, 0.6667, 0.27], ["H", 0.6667, 0.1667, 0.27], ["H", 0.8333, 0.5, 0.27], ["H", 0.0, 0.8333, 0.27], ["H", 1.0, 0.3333, 0.27], ["O", 0.7796, 0.2204, 0.9045], ["O", 0.7518, 0.9568, 0.9036], ["O", 0.9056, 0.9718, 0.7237], ["Zr", 0.8714, 0.1125, 0.8699], ["Ti", 0.1572, 0.7372, 0.8175], ["Zr", 0.1898, 0.4908, 0.8692], ["N", 0.5102, 0.3727, 0.7266], ["N", 0.9341, 0.008, 0.8418], ["Zr", 0.5924, 0.2883, 0.7654], ["O", 0.2302, 0.1376, 0.8395], ["N", 0.9957, 0.6979, 0.7939], ["N", 0.6199, 0.643, 0.9113], ["Zr", 0.9888, 0.1433, 0.6952], ["Zr", 0.3805, 0.2904, 0.8715], ["N", 0.8053, 0.4757, 0.8562], ["N", 0.5858, 0.8911, 0.7286], ["O", 0.4758, 0.9873, 0.669], ["Zr", 0.032, 0.1793, 0.8079], ["O", 0.0243, 0.1178, 0.8987], ["N", 0.4769, 0.486, 0.8501], ["O", 0.0407, 0.5222, 0.9628], ["O", 0.7269, 0.728, 0.8391], ["O", 0.1673, 0.808, 0.6695], ["N", 0.7606, 0.1952, 0.8429], ["Zr", 0.3606, 0.0802, 0.8144], ["O", 0.2818, 0.8015, 0.7229], ["O", 0.159, 0.3196, 0.9596], ["Ti", 0.4325, 0.566, 0.9251], ["Zr", 0.8253, 0.4904, 0.6934], ["Zr", 0.3006, 0.9719, 0.6958], ["O", 0.1614, 0.2142, 0.7226], ["O", 0.6492, 0.4757, 0.781], ["N", 0.2593, 0.9516, 0.7765], ["Zr", 0.5421, 0.7055, 0.8225], ["N", 0.2083, 0.832, 0.9561], ["O", 0.6831, 0.8807, 0.9583], ["Zr", 0.6669, 0.2752, 0.8737], ["Zr", 0.9094, 0.824, 0.8109], ["Zr", 0.165, 0.6302, 0.6961], ["N", 0.4817, 0.5208, 0.6713], ["O", 0.71, 0.3614, 0.9603], ["O", 0.3089, 0.1419, 0.9585], ["Zr", 0.7621, 0.9334, 0.7571], ["Zr", 0.1137, 0.769, 0.7565], ["Ti", 0.5267, 0.2538, 0.6989], ["N", 0.5422, 0.0935, 0.7907], ["N", 0.0436, 0.3085, 0.8489], ["N", 0.0918, 0.5873, 0.8448], ["O", 0.3554, 0.6428, 0.9585], ["O", 0.3024, 0.3954, 0.9041], ["N", 0.3527, 0.177, 0.6771], ["O", 0.3645, 0.6712, 0.9024], ["O", 0.9847, 0.9802, 0.6699], ["Zr", 0.338, 0.369, 0.6985], ["Zr", 0.6462, 0.0428, 0.697], ["O", 0.5091, 0.0278, 0.959], ["O", 0.4404, 0.581, 0.7858], ["Zr", 0.8169, 0.8366, 0.9289], ["N", 0.2498, 0.7022, 0.7801], ["N", 0.8354, 0.1169, 0.7848], ["O", 0.9347, 0.8052, 0.8972], ["O", 0.2274, 0.8071, 0.8978], ["Zr", 0.661, 0.5673, 0.8688], ["Zr", 0.1629, 0.1786, 0.9338], ["O", 0.789, 0.3434, 0.7875], ["Zr", 0.5798, 0.5657, 0.7553], ["Zr", 0.9911, 0.6398, 0.8803], ["Zr", 0.9002, 0.3157, 0.7557], ["Zr", 0.9164, 0.814, 0.7025], ["O", 0.5754, 0.874, 0.7886], ["O", 0.0469, 0.4003, 0.7901], ["O", 0.6492, 0.8637, 0.669], ["O", 0.8423, 0.1626, 0.724], ["Zr", 0.1958, 0.1117, 0.7589], ["Zr", 0.4384, 0.9109, 0.7616], ["O", 0.0496, 0.8155, 0.8459], ["O", 0.1934, 0.2905, 0.7788], ["O", 0.5934, 0.9057, 0.8449], ["O", 0.9935, 0.998, 0.9554], ["Zr", 0.4121, 0.8409, 0.8706], ["N", 0.5659, 0.3678, 0.8976], ["N", 0.7069, 0.7001, 0.7202], ["O", 0.3841, 0.5413, 0.7282], ["O", 0.8353, 0.6598, 0.669], ["O", 0.3632, 0.6591, 0.8448], ["O", 0.7687, 0.3685, 0.731], ["O", 0.487, 0.4827, 0.9584], ["O", 0.1342, 0.9423, 0.7233], ["Zr", 0.6705, 0.0384, 0.9337], ["O", 0.4917, 0.2014, 0.8492], ["O", 0.0971, 0.4824, 0.7318], ["N", 0.0653, 0.5083, 0.9033], ["O", 0.7992, 0.6815, 0.9588], ["O", 0.8323, 0.1455, 0.6685], ["Zr", 0.2423, 0.5108, 0.7683], ["O", 0.9913, 0.5018, 0.6702], ["Zr", 0.5437, 0.7006, 0.6967], ["Zr", 0.8964, 0.3895, 0.934], ["Zr", 0.6558, 0.485, 0.9366], ["O", 0.8445, 0.5293, 0.9153], ["O", 0.3923, 0.2236, 0.7814], ["Zr", 0.3339, 0.9999, 0.9293], ["O", 0.3209, 0.6559, 0.6712], ["O", 0.506, 0.0067, 0.9013], ["O", 0.7335, 0.7642, 0.7819], ["O", 0.1549, 0.3096, 0.6704], ["O", 0.8308, 0.1933, 0.959], ["O", 0.3221, 0.8948, 0.8373], ["N", 0.0196, 1.0, 0.7835], ["Ti", 0.6702, 0.0577, 0.8111], ["Zr", 0.2087, 0.667, 0.9346], ["N", 0.4974, 0.0971, 0.7236], ["Zr", 0.0809, 0.9902, 0.8714], ["Zr", 0.9116, 0.3999, 0.8265], ["N", 0.2545, 0.0986, 0.9005], ["O", 0.9813, 0.6695, 0.7179], ["N", 0.6752, 0.3254, 0.6708]]}, "definitions": "The barrier for holes is the channel's valence edge less the insulator's, and that for electrons is the insulator's conduction edge less the channel's. By our own rule, the glass's valence edge passes over one filled level for every 20 anions, which in oxides usually puts it 0.2 to 0.7 eV under the highest, and with nitrogen can put it further. Its conduction edge passes over up to as many empty levels that are spread over fewer than ten atoms.", "run_times": ["r²SCAN and HSE06 on the channel's crystal (4 atoms): 11 s on 16 vCPUs (Intel Xeon).", "melt, quench and vibrations of the glass with PET-MAD, 6 runs (104 atoms): 777 to 2,066 s each on 4 vCPUs (AMD EPYC, Intel Xeon).", "r²SCAN relaxation of the glass in the DFT code, 6 runs (104 atoms): 247 to 752 s each on 16 vCPUs (AMD EPYC, Intel Xeon).", "levels of the glass in the DFT code, once with HSE06 and twice with dielectric-dependent PBE0, 6 runs (104 atoms): 214 to 901 s each on 16 vCPUs (AMD EPYC, Intel Xeon).", "melt and quench of the insulator on the channel with PET-MAD, 10 runs (285 atoms): 660 to 2,384 s each on 16 vCPUs (AMD EPYC, Intel Xeon).", "r²SCAN relaxation of the stack in the DFT code, 10 runs (375 atoms): 342 to 733 s each on 16 vCPUs (AMD EPYC, Intel Xeon)."]}